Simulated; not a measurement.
{"formula": "C16H18Cu3N2O18P4", "space_group": "P-1", "property": "magnetic ground state among collinear orders", "method": {"name": "r²SCAN+rVV10", "program": "dft", "known_error": "On insulators without a U in our tests, it told rightly whether a magnet has a net moment or is an antiferromagnet in 124 of 135, missed measured ordered moments by 0.4 μB on average, and gave an order to 9 of 22 that really have none. Its competing phases and elements may have used any of our builds. Put on one zero, their energies agreed within 0.13 meV per atom in nine of ten, but about one magnetic run in fifty ended in another state."}, "notes": ["The moments are spins alone, and a site's is that within a sphere whose radius is about 0.4 of its atom's shortest bond.", "A label such as Cu1 counts that element's sites, in the structure's order.", "r²SCAN binds monovalent Cu in oxides too weakly against divalent Cu and the metal, by about 0.1 eV for each Cu atom in our test against measurement. So it makes Cu₂O unstable against CuO and Cu, though the real one is stable.", "Without a U, the gap in r²SCAN+rVV10 of a compound with moments on an open d shell can be several times too narrow."], "caution": "Some of these results are doubtful; see the notes after them.", "structure": {"cell": {"a": 8.381, "b": 8.936, "c": 9.492, "alpha": 110.01, "beta": 101.42, "gamma": 108.92}, "sites": [["N", "2i", 0.3122, 0.542, 0.9875], ["H", "2i", 0.1334, 0.5157, 0.6103], ["H", "2i", 0.123, 0.3937, 0.0537], ["H", "2i", 0.1776, 0.6586, 0.2982], ["H", "2i", 0.2818, 0.4314, 0.8842], ["H", "2i", 0.1589, 0.9006, 0.4754], ["H", "2i", 0.3571, 0.9895, 0.9353], ["H", "2i", 0.4058, 0.9527, 0.3519], ["H", "2i", 0.4294, 0.878, 0.7859], ["H", "2i", 0.4963, 0.3074, 0.0739], ["Cu", "1a", 0, 0, 0], ["Cu", "2i", 0.2717, 0.25, 0.5262], ["C", "2i", 0.1998, 0.9131, 0.693], ["C", "2i", 0.2189, 0.5252, 0.085], ["C", "2i", 0.2517, 0.6723, 0.2187], ["C", "2i", 0.3817, 0.9804, 0.8247], ["C", "2i", 0.3804, 0.8349, 0.2492], ["C", "2i", 0.4383, 0.6962, 0.014], ["C", "2i", 0.4792, 0.4383, 0.4128], ["C", "2i", 0.4775, 0.8481, 0.1467], ["P", "2i", 0.0443, 0.7202, 0.7046], ["P", "2i", 0.1035, 0.0756, 0.7327], ["O", "2i", 0.0106, 0.7887, 0.8602], ["O", "2i", 0.0925, 0.0127, 0.38], ["O", "2i", 0.118, 0.3831, 0.4478], ["O", "2i", 0.1227, 0.1396, 0.9086], ["O", "2i", 0.1467, 0.6039, 0.7183], ["O", "2i", 0.2157, 0.234, 0.7103], ["O", "2i", 0.2249, 0.8627, 0.5433], ["O", "2i", 0.387, 0.2771, 0.3661], ["O", "2i", 0.4584, 0.4906, 0.67]], "relaxed_in": "r²SCAN+rVV10", "starting_structure": "a measured one from the Crystallography Open Database"}, "values": {"magnetic_order": "antiferromagnetic", "kind_of_order_is_decided_in_this_method": true, "net_moment_μB_per_formula_unit": 0.0, "site_moments_μB": {"Cu1": [0.71, -0.71], "Cu2": [0.7, -0.7], "O1": [0.05, -0.05], "O2": [0.04, -0.04], "O4": [0.05, -0.05], "O6": [0.04, -0.04], "O8": [0.04, -0.04], "O9": [0.05, -0.05]}, "list_of_orders": [{"order": "the ground state's order (spins opposed in none of the Cu1–Cu2 pairs at 4.44 Å, all of the Cu2–Cu2 pairs at 5.03 Å, all at 5.10 Å and all at 6.72 Å)", "energy_meV_per_magnetic_atom": -24}, {"order": "spins opposed in none of the Cu1–Cu2 pairs at 4.44 Å, all of the Cu2–Cu2 pairs at 5.03 Å, all at 5.10 Å and none at 6.72 Å", "energy_meV_per_magnetic_atom": -24}, {"order": "spins opposed in all of the Cu1–Cu2 pairs at 4.44 Å, none of the Cu2–Cu2 pairs at 5.03 Å, all at 5.10 Å and none at 6.72 Å", "energy_meV_per_magnetic_atom": -24}, {"order": "parallel spins", "energy_meV_per_magnetic_atom": 0}]}, "ground_state": {"method": "r²SCAN+rVV10", "program": "dft", "energy_above_hull_meV_per_atom": 209}, "notes_on_the_results": {"notes": ["By their coarse meshes of k-points, the list's energies can be several meV off.", "Spins are parallel out to 4.44 Å, and opposed in all of the Cu2–Cu2 pairs at 5.03 Å and in all at 5.10 Å.", "This is the lowest state found from 18 collinear starts. The list's distances and energies, per Cu, are from rougher runs with fewer k-points, on the structure relaxed from parallel spins. With the two compared states relaxed and with the full k-points, this state lies 25 meV per Cu below parallel spins. The list leaves out further states, from −24 up."]}}